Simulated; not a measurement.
{"formula": "Ca2NiPd4Ge3", "space_group": "P-4m2", "property": "orbital make-up of the electronic states", "method": {"name": "r²SCAN, with Löwdin's projections of the states", "program": "our DFT code", "known_error": "In our tests on 61 crystals, our DFT code and VASP agreed within 0.05 eV on a centre and 1 point on a share nine times in ten, but another choice of orbitals often changes a share by 10 to 60% of itself, and typically moves a centre by 0.1 eV, or by 0.3 for an early metal's d and 0.7 for a metal's p."}, "notes": ["Our DFT code projects the states on free atoms' orbitals, made orthogonal by Löwdin's method, and our own script averages over energy, so counts and shares are approximate.", "A shell's centre is the mean energy of the middle 80% of its filled states, over all its element's atoms, and its marks are the means around their 10% and 90% points. Its count includes its share of the bonds, so a formally empty shell has one too.", "Energies are from the Fermi level, and states are counted down to −12 eV, or −17 for Ge 4s and Ge 4p. A shell may have gaps between its marks, so its centre is a mean and needn't be a level. Weight in a distant band can pull a mark far out, and the centre too.", "Densities of states are of both spins, and are converged to about 5%, except beside narrow peaks and in dips. Those at the Fermi level are averaged over about 0.1 eV, so beside a steep edge they take in its tail.", "The rest of the states lies in shells that aren't named, such as most elements' outer s, or in no orbital, as between the atoms. Most metals' empty p shells aren't projected on, so their neighbours' counts and shares take in part of that weight.", "The empty d shell of Ca is projected on for the shares, and not for the counts.", "The d shell of Ca is wide enough to take in part of the neighbours' states, so its weight at the Fermi level can be too high."], "caution": "The crystal's structure or ground state is in some doubt; see the notes after the results.", "values": {"filled_shells": {"Ni 3d": {"electrons_per_atom": 9.0, "centre_eV": -1.2, "lower_mark_eV": -3.2, "upper_mark_eV": -0.4}, "Pd 4d": {"electrons_per_atom": 9.3, "centre_eV": -3.7, "lower_mark_eV": -5.1, "upper_mark_eV": -2.0}, "Ge 4s": {"electrons_per_atom": 1.5, "centre_eV": -9.0, "lower_mark_eV": -10.1, "upper_mark_eV": -2.6}, "Ge 4p": {"electrons_per_atom": 3.1, "centre_eV": -3.33, "lower_mark_eV": -5.4, "upper_mark_eV": -0.5}}, "states_at_the_fermi_level_per_eV_per_atom": 0.62, "mean_states_per_eV_per_atom_in_ranges_from_the_fermi_level": {"−1.5 to 0 eV": 0.86, "−0.3 to 0 eV": 0.77, "0 to 0.3 eV": 0.55, "0 to 1.5 eV": 0.46}, "shares_at_the_fermi_level_percent": {"Ge 4p": 31, "Pd 4d": 25, "Ni 3d": 21, "Ca 3d": 11, "Ge 4s": 3, "the rest": 9}, "states_at_the_fermi_level_per_eV_per_atom_of_its_element": {"Ca 3d": 0.34, "Ni 3d": 1.33, "Pd 4d": 0.39, "Ge 4s": 0.056, "Ge 4p": 0.64}}, "structure": {"cell": {"a": 4.135, "c": 10.562}, "sites": [["Ca", "2g", 0, 0.5, 0.241], ["Ni", "1a", 0, 0, 0], ["Pd", "1c", 0.5, 0.5, 0.5], ["Pd", "1d", 0, 0, 0.5], ["Pd", "2g", 0, 0.5, 0.8649], ["Ge", "1b", 0.5, 0.5, 0], ["Ge", "2g", 0, 0.5, 0.6345]], "relaxed_in": "r²SCAN", "starting_structure": "a calculated one from the Alexandria database"}, "ground_state": {"method": "r²SCAN", "program": "our DFT code", "energy_above_hull_meV_per_atom": 98, "magnetic_order": "antiferromagnetic", "kind_of_order_is_decided_in_this_method": false}, "notes_on_the_results": {"notes": ["Within 1.5 eV of the Fermi level the density of states, per eV and atom and averaged over about 0.1 eV, is highest (1.20) at −1.05 eV. It stays above half of that from −1.63 to −0.53 eV, which reaches beyond those 1.5 eV. Within 1.5 eV of the Fermi level it is lowest (0.36) at the upper end of that range.", "The remaining notes are on the crystal's structure and ground state.", "The magnetic order is undecided, since the lowest states are too close to rank with confidence. Only some starts reach its moments, and DFT often gives such a metal moments that the real one lacks, so this one's may not be real."]}, "run_times": {"this_property": ["Our DFT code, r²SCAN single point with density of states, 2 runs (20 atoms, 243 k-points, 1,024-point k-mesh for the density of states, spin-polarised): 3.8 to 4.7 min each on 16 vCPUs (Intel Xeon).", "Of these, the runs added for the analysis of the shells (methods run: r²SCAN) used 76 vCPU-minutes.", "Of these, the runs added for the analysis of the Fermi level (methods run: r²SCAN) used 60 vCPU-minutes.", "A calculation may also rest on runs that weren't added for it."]}}